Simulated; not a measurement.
{"formula": "Mn2Pd5Sb", "space_group": "Pbam", "property": "altermagnetism and spin splitting", "method": {"name": "r²SCAN", "program": "dft", "known_error": "Its classing of a given order agreed with a second analysis for all 137 antiferromagnets in our tests, so it is as sure as the calculated order and structure."}, "notes": ["In the calculated order, spins are opposed in half of the Mn–Mn pairs at 3.64 Å and in all at 3.71 Å. The real crystal's pattern can be another.", "The values leave out spin–orbit coupling.", "The remaining notes are on the crystal's structure and ground state.", "r²SCAN can give a metal moments that are too large, or that the real one lacks, and can choose the wrong order."], "structure": {"cell": {"a": 5.538, "b": 10.914, "c": 4.174}, "sites": [["Mn", "4g", 0.1843, 0.1418, 0], ["Pd", "2b", 0, 0, 0.5], ["Pd", "4g", 0.2045, 0.3867, 0], ["Pd", "4h", 0.0632, 0.7453, 0.5], ["Sb", "2d", 0, 0.5, 0.5]], "relaxed_in": "r²SCAN", "starting_structure": "a calculated one from the Alexandria database"}, "values": {"is_altermagnet": false, "largest_spin_moment_within_a_sphere_μB": 4.26, "best_other_order_less_best_altermagnet_meV_per_magnetic_atom": -12}, "ground_state": {"method": "r²SCAN", "program": "dft", "energy_above_hull_meV_per_atom": 18, "magnetic_order": "antiferromagnetic"}, "notes_on_the_results": {"notes": ["It isn't an altermagnet, since a translation takes one spin's atoms to the other's, which makes the two spins' bands the same at every k-point. Of the orders that were searched, the best altermagnet lies 12 meV per Mn higher. That compares the best order of each sort on the structure and k-points of the search's rougher runs, and so leaves out what each gains by relaxing."]}}